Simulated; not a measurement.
{"formula": "Ba2MgPt4Sn3", "space_group": "P-4m2", "property": "Bader charges", "method": {"name": "r²SCAN, with Bader's analysis of the density", "program": "our DFT code", "known_error": "In our tests on over 100 crystals, our DFT code's and VASP's mean charges of an element differed by 0.01 e in the median, and by about 0.3 e at most, in perchlorates, where our DFT code's match a calculation with all the electrons."}, "notes": ["Sites are numbered by element in the order of the structure's list, and are given only where an element's atoms differ by 0.05 e or more.", "A Bader charge is not an oxidation state: in a salt it's usually smaller, and in an alloy it also counts how the atoms share the space.", "Our own script averages the atoms' charges, and gives any maximum of the density on a bond between two like atoms of a non-metal or metalloid to those atoms.", "Electrons between the atoms, as in an electride, count as an atom's unless the density has a maximum there.", "The values leave out spin–orbit coupling."], "structure": {"cell": {"a": 4.709, "c": 10.818}, "sites": [["Ba", "2g", 0, 0.5, 0.2544], ["Mg", "1a", 0, 0, 0], ["Pt", "1c", 0.5, 0.5, 0.5], ["Pt", "1d", 0, 0, 0.5], ["Pt", "2g", 0, 0.5, 0.873], ["Sn", "1b", 0.5, 0.5, 0], ["Sn", "2g", 0, 0.5, 0.6217]], "relaxed_in": "r²SCAN", "starting_structure": "a calculated one from the Alexandria database"}, "values": {"mean_charges_e": {"Ba": 1.3, "Mg": 1.52, "Pt": -1.38, "Sn": 0.47}, "charges_of_unlike_sites_e": {"Pt1": -1.01, "Pt2": -1.03, "Pt3": -1.75, "Sn1": 0.3, "Sn2": 0.55}, "mean_basin_volumes_Å3": {"Ba": 25.6, "Mg": 7.1, "Pt": 29.3, "Sn": 21.5}}, "ground_state": {"method": "r²SCAN", "program": "our DFT code", "energy_above_hull_meV_per_atom": 51, "magnetic_order": "none"}, "run_times": {"this_property": ["Our DFT code, r²SCAN single point with Bader charges (10 atoms, 384 k-points): 55 s on 4 vCPUs (AMD EPYC)."]}}